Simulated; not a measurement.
{"formula": "Y2Se3", "space_group": "Fddd", "property": "self-trapping of a carrier as a small polaron", "of": {"carrier": "hole"}, "method": {"name": "r²SCAN+rVV10 supercell at one k-point, searched from several distortions in PBEsol, with the carrier's self-interaction avoided by taking its energy from an orbital of the distorted, neutral cell and its forces from a run with a twentieth of it, and corrected for the cell's size", "program": "VASP 6.6.1, with our DFT code for the permittivities, and pydefect 0.10.1 for the correction", "known_error": "In 34 cases in oxides and halides, of which only three were free holes, it agreed with measurement on whether a carrier traps itself."}, "notes": ["A starting distortion around a single atom was calculated for Se, and for no other element.", "The remaining notes are on the crystal's structure and ground state.", "The gap in r²SCAN+rVV10 is typically 20 to 30% too narrow, by our tests."], "structure": {"origin_choice": 2, "cell": {"a": 8.176, "b": 11.46, "c": 24.404}, "sites": [["Y", "16g", 0.125, 0.125, 0.0409], ["Y", "16g", 0.125, 0.125, 0.3779], ["Se", "16e", 0.368, 0.125, 0.125], ["Se", "32h", 0.1178, 0.3729, 0.2063]], "relaxed_in": "r²SCAN+rVV10", "starting_structure": "a calculated one from the Materials Project"}, "values": {"trapping_energy_eV": 0.0}, "ground_state": {"method": "r²SCAN+rVV10", "program": "our DFT code", "energy_above_hull_meV_per_atom": 0, "magnetic_order": "none"}, "notes_on_the_results": {"notes": ["The supercell has 60 atoms, and its images lie 11.5 Å apart. In that cell, at one mean-value k-point, away from Γ, VASP relaxed four starting distortions with PBEsol, and then with r²SCAN+rVV10 the two lowest that stayed localised and the likeliest that didn't. In r²SCAN+rVV10, at that k-point, the undistorted cell's highest filled orbital is 86% on Se and 14% on Y, counting only what lies within spheres about the atoms.", "No self-trapped hole was found. Held on a pair of Se that were 3.99 Å apart, it costs 0.14 eV more than a free hole at the valence-band top, and is on the verge of spreading out. So the trapping energy is given as 0. A large polaron, wider than the cell, isn't ruled out."]}, "run_times": {"this_property": ["Our DFT code, r²SCAN single point (20 atoms, 25 k-points): 19 s on 4 vCPUs (AMD EPYC).", "Our DFT code, r²SCAN single point (20 atoms, 96 k-points): 13 s on 16 vCPUs (AMD EPYC).", "Our DFT code, r²SCAN single point with band energies (20 atoms, 25 k-points, bands at 33 k-points): 14 s on 16 vCPUs (AMD EPYC).", "Our DFT code, r²SCAN single point with band energies (20 atoms, 25 k-points, bands at 8 k-points): 22 s on 4 vCPUs (AMD EPYC).", "Our DFT code, r²SCAN DFPT Γ-point phonons, permittivity and Born charges with their ground state (20 atoms, 32 k-points, further k-points of its own for the field's response): 2.4 min on 16 vCPUs (AMD EPYC).", "pydefect, finite-size charge corrections, 7 runs: 3 to 5 s each on 4 vCPUs (AMD EPYC), summing to 28 s."]}}